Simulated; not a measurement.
{"material": "amorphous SiO₂/largely crystalline HfO₂ with an oxide layer of 50% V and 50% W", "family": "dipole layers between amorphous silica and largely crystalline hafnia", "design": {"dopant": "V", "codopant": "W", "share": 50}, "added_cations_1e14_per_cm2": {"V": 3.63, "W": 3.63}, "method": "Learned potentials made this structure. NEP89 quenched the two films, and PET-MAD relaxed them, and then, with every mass set to 25 u, melted the middle of the stack at 5000 K, held it at 3200 K for 4.5 ps, cooled it to 1400 K in 9 ps and then to 100 K, and relaxed it. r²SCAN at 500 eV (PAW, Γ point, dipole correction) then relaxed it for up to 12 steps, towards 0.12 eV/Å. Atoms tagged 0 stayed where the potentials put them, and those tagged 2 moved as one body. The undoped stacks' and crystalline oxides' values were calculated beforehand in the DFT code, with the same PAW files. A threshold shift is the vacuum step of a blank, which is the same stack with a layer of HfO₂, less this stack's. Each film's order is measured by the strongest Bragg peak of its outermost 12 cations, which is 1 in a perfect crystal. With only that many atoms, even a glass has a sizeable peak by chance. They are mostly atoms that are held during the melt, so either film can be less ordered nearer the layer. A cell counts only if a chain of bonds to oxygen joins the silica to the hafnia. By our own rule, a bond is within 1.25 times the sum of two covalent radii, or 3.1 Å for Ag, Cd, Hg, Tl, Pb, Bi and Po. This test wasn't applied to the blank's cells, or to those of the check against measurements.", "check_against_measurements": "This method missed its check: for six elements, differences between mean shifts were 0.32 V off, where 0.25 was allowed and predicting no change gives 0.44. That supports a large change's direction, and not its size. The other quantities are unchecked. No measured shift was compared for V. No measured shift was compared for W.", "limits": "There is no silicon channel, gate metal or fixed charge, and the layer was put at the interface by hand. The potentials have no explicit long-range electrostatics. PET-MAD's energies favour large dipoles more than r²SCAN's do, so it probably exaggerates differences between layers. The slab's free faces can set its gap. The melt's height is fixed by an assumed volume for each oxide, which the added thickness mostly repeats.", "zero_of_the_shifts": "The blank only adds HfO₂ to HfO₂, which should shift nothing, yet its vacuum step lies 0.26 ± 0.05 V from that of the stack with no layer, for an unknown cause. So the zero of these shifts is unsure by about that much, and those from the blank were mostly more negative than the measured ones. This layer's mean shift is negative from the blank and positive from the stack with no layer, so the calculation doesn't show which way it moves a threshold.", "threshold_shift_of_all_cells_V": {"mean": -0.227, "standard_error": 0.069, "cells": 107, "mean_from_the_stack_with_no_layer": 0.031}, "r2SCAN": {"vacuum_step_hafnia_less_silica_eV": -1.16, "slab_gap_eV": 1.812, "highest_filled_state_shares": {"Si": 0.0, "O": 0.96, "Hf": 0.04, "W": 0.0, "V": 0.0}, "lowest_empty_state_shares": {"Si": 0.0, "O": 0.26, "Hf": 0.02, "W": 0.03, "V": 0.69}, "threshold_shift_V": -0.441, "largest_force_left_eV_per_angstrom": 0.088, "dopants": {"V": {"effective_coordination_number": 3.72, "oxygen_bond_angstrom": 1.721, "share_of_its_oxygens_on_Si": 0.06, "share_of_its_oxygens_on_Hf": 0.56}, "W": {"effective_coordination_number": 3.95, "oxygen_bond_angstrom": 1.788, "share_of_its_oxygens_on_Si": 0.06, "share_of_its_oxygens_on_Hf": 0.65}}, "strongest_Bragg_peak_of_the_outermost": {"Hf": 1.0, "Si": 0.59}, "fewest_bonds_to_cut_to_part_the_films": 1, "Si_O_Si_bridges": 47, "oxygens_on_one_Si": 2, "O_O_bonds": 0}, "structure_from_the_learned_potentials": {"cell_angstrom": [10.5, 10.5, 30.0], "elements": "Si Si Si Si O Si O O O O O O O O Si O Si O O O O Si Si O Si O Si Si O Si O Si O O Si O O Si Si O Si O O O Si O Si O O O O O O O O Si O O O Si O O O O O O Si O O O Si O O O O Hf Hf Hf O O Hf O Hf O Hf O O Hf O O Hf Hf O O Hf Hf O O Hf Hf O O O O Hf O O Hf O Hf O O Hf O O O O O O O Hf O O O O Hf Hf O O O O O Hf Hf O O O O O O O O Hf Hf O W W O O O O O V V O V O O O W O O O V O O O O O O O O O W", "tags": "101101010100101010011001100100000010100100011100110111110010110101011110122222222111122111122121111111221112212121212212111211212211122212122222111111111111111111111111111111", "positions_angstrom": [[5.16, 10.117, 11.606], [0.029, 0.477, 6.113], [5.212, 2.631, 12.042], [1.31, 1.096, 9.757], [0.359, 4.674, 5.474], [9.225, 2.484, 10.828], [9.82, 3.483, 7.496], [8.549, 1.183, 11.534], [0.684, 6.24, 7.684], [6.762, 9.763, 11.767], [0.181, 1.954, 5.462], [3.672, 9.9, 7.766], [10.27, 7.557, 9.914], [10.15, 7.222, 5.485], [4.66, 3.899, 9.4], [7.643, 7.976, 5.563], [10.306, 6.184, 9.03], [6.54, 6.491, 7.361], [8.519, 3.264, 5.193], [4.845, 10.281, 10.026], [9.342, 9.011, 11.881], [5.299, 6.483, 8.373], [2.772, 0.63, 7.164], [4.139, 3.818, 12.468], [8.274, 10.088, 11.236], [7.267, 3.893, 7.416], [9.726, 9.904, 8.634], [3.099, 4.768, 11.634], [4.418, 3.445, 7.865], [9.18, 8.419, 5.99], [9.658, 9.838, 5.314], [4.358, 3.107, 6.294], [4.987, 6.878, 5.282], [2.139, 1.494, 8.392], [0.134, 4.9, 11.632], [1.559, 10.446, 6.322], [5.613, 8.818, 14.851], [0.732, 6.16, 6.054], [6.57, 6.749, 5.773], [5.29, 7.994, 8.932], [3.713, 6.039, 5.945], [9.44, 8.628, 7.609], [3.912, 6.239, 7.549], [5.419, 2.874, 10.43], [4.169, 9.143, 9.103], [3.223, 6.379, 11.767], [8.556, 4.02, 8.37], [9.779, 0.637, 7.558], [4.871, 1.062, 12.28], [10.239, 6.36, 12.232], [2.232, 6.563, 5.552], [0.103, 2.131, 10.063], [5.496, 5.304, 9.447], [4.158, 8.918, 12.153], [8.274, 3.118, 9.675], [10.435, 7.853, 11.526], [7.074, 5.351, 5.122], [8.817, 5.601, 8.693], [9.526, 3.751, 11.83], [9.993, 3.36, 5.885], [0.488, 5.115, 10.063], [2.225, 1.18, 11.095], [3.708, 4.437, 5.597], [0.607, 10.123, 9.49], [3.584, 1.677, 6.205], [1.594, 4.241, 12.216], [7.146, 3.866, 5.791], [3.226, 4.27, 10.096], [2.976, 8.367, 9.901], [8.445, 9.958, 9.622], [2.963, 7.997, 11.489], [5.812, 2.971, 5.561], [3.568, 8.027, 20.652], [0.678, 6.693, 24.825], [7.682, 6.692, 24.818], [4.181, 0.074, 23.347], [5.93, 2.738, 24.448], [7.681, 0.076, 23.349], [5.931, 4.209, 23.055], [9.433, 6.737, 22.862], [9.43, 2.738, 24.454], [5.997, 6.43, 19.37], [2.48, 9.675, 20.354], [0.632, 2.773, 21.378], [2.553, 2.562, 20.955], [5.932, 6.736, 22.862], [9.432, 4.209, 23.063], [4.717, 2.58, 17.208], [9.316, 9.331, 18.286], [8.014, 8.06, 20.866], [9.295, 2.353, 20.833], [7.681, 5.324, 23.344], [7.677, 3.886, 24.875], [2.531, 4.202, 19.914], [0.681, 5.326, 23.35], [6.818, 5.654, 17.631], [4.637, 2.812, 20.913], [2.67, 1.817, 17.182], [2.549, 6.076, 20.547], [5.864, 7.795, 20.786], [7.107, 9.767, 16.926], [5.913, 9.559, 20.08], [2.428, 1.489, 22.865], [2.43, 9.462, 23.064], [9.263, 6.34, 20.705], [0.672, 10.023, 21.217], [1.626, 9.122, 18.467], [0.679, 0.076, 23.35], [5.933, 1.486, 22.864], [5.9, 4.328, 20.447], [2.427, 6.74, 22.866], [6.206, 3.577, 15.919], [4.181, 5.324, 23.346], [9.568, 4.26, 19.778], [4.182, 6.691, 24.82], [0.118, 0.814, 16.733], [9.43, 9.46, 23.058], [4.182, 3.883, 24.873], [3.928, 0.313, 21.212], [5.932, 9.458, 23.058], [5.871, 1.067, 20.509], [7.965, 0.389, 21.156], [0.677, 5.739, 21.28], [0.68, 1.443, 24.825], [5.768, 4.075, 18.416], [9.326, 9.595, 20.303], [2.431, 2.738, 24.45], [8.506, 4.327, 17.159], [7.679, 9.134, 24.875], [0.678, 9.136, 24.876], [10.428, 7.828, 19.876], [5.119, 6.471, 16.75], [9.002, 10.084, 16.322], [2.43, 7.988, 24.452], [4.181, 9.133, 24.874], [0.681, 3.886, 24.878], [7.554, 5.342, 21.291], [7.681, 1.443, 24.824], [5.216, 1.133, 15.85], [4.18, 1.441, 24.819], [2.431, 4.21, 23.061], [9.43, 1.489, 22.868], [5.931, 7.986, 24.448], [9.43, 7.987, 24.448], [6.496, 2.83, 13.044], [1.065, 1.707, 17.956], [7.333, 2.814, 14.724], [0.264, 6.264, 17.765], [7.529, 6.698, 15.931], [2.673, 1.846, 13.874], [8.48, 6.188, 18.73], [4.358, 5.511, 21.288], [5.49, 9.973, 16.301], [1.701, 2.09, 12.644], [8.566, 3.941, 14.493], [0.288, 8.152, 17.983], [2.768, 6.539, 18.56], [9.938, 1.212, 19.346], [8.52, 9.053, 14.606], [7.167, 7.854, 14.618], [2.491, 6.666, 15.671], [10.485, 8.569, 16.373], [0.245, 1.619, 13.102], [9.721, 4.87, 18.148], [4.373, 9.433, 17.289], [1.437, 8.314, 11.963], [0.525, 3.381, 17.819], [2.087, 1.169, 19.528], [8.154, 1.322, 15.342], [3.437, 4.211, 16.798], [7.24, 2.761, 20.54], [5.335, 1.432, 18.645], [7.103, 7.01, 13.141], [3.398, 5.994, 16.951]]}, "structure_after_r2SCAN": {"cell_angstrom": [10.5, 10.5, 30.0], "elements": "Si Si Si Si O Si O O O O O O O O Si O Si O O O O Si Si O Si O Si Si O Si O Si O O Si O O Si Si O Si O O O Si O Si O O O O O O O O Si O O O Si O O O O O O Si O O O Si O O O O Hf Hf Hf O O Hf O Hf O Hf O O Hf O O Hf Hf O O Hf Hf O O Hf Hf O O O O Hf O O Hf O Hf O O Hf O O O O O O O Hf O O O O Hf Hf O O O O O Hf Hf O O O O O O O O Hf Hf O W W O O O O O V V O V O O O W O O O V O O O O O O O O O W", "tags": "101101010100101010011001100100000010100100011100110111110010110101011110122222222111122111122121111111221112212121212212111211212211122212122222111111111111111111111111111111", "positions_angstrom": [[5.141, 10.165, 11.604], [0.029, 0.477, 6.113], [5.188, 2.687, 12.002], [1.306, 1.102, 9.754], [0.359, 4.674, 5.474], [9.229, 2.491, 10.815], [9.82, 3.483, 7.496], [8.563, 1.194, 11.523], [0.684, 6.24, 7.684], [6.746, 9.821, 11.738], [0.181, 1.954, 5.462], [3.672, 9.9, 7.766], [10.276, 7.566, 9.897], [10.15, 7.222, 5.485], [4.625, 3.927, 9.385], [7.643, 7.976, 5.563], [10.304, 6.188, 9.027], [6.54, 6.491, 7.361], [8.519, 3.264, 5.193], [4.822, 10.304, 10.024], [9.324, 9.014, 11.846], [5.299, 6.483, 8.373], [2.772, 0.63, 7.164], [4.069, 3.826, 12.436], [8.268, 10.11, 11.221], [7.267, 3.893, 7.416], [9.726, 9.904, 8.634], [3.056, 4.804, 11.609], [4.418, 3.445, 7.865], [9.18, 8.419, 5.99], [9.658, 9.838, 5.314], [4.358, 3.107, 6.294], [4.987, 6.878, 5.282], [2.139, 1.494, 8.392], [0.109, 4.917, 11.628], [1.559, 10.446, 6.322], [5.506, 9.562, 14.618], [0.732, 6.16, 6.054], [6.57, 6.749, 5.773], [5.285, 7.998, 8.932], [3.713, 6.039, 5.945], [9.44, 8.628, 7.609], [3.912, 6.239, 7.549], [5.361, 2.881, 10.391], [4.168, 9.15, 9.106], [3.195, 6.409, 11.767], [8.556, 4.02, 8.37], [9.779, 0.637, 7.558], [4.904, 1.12, 12.285], [10.226, 6.378, 12.218], [2.232, 6.563, 5.552], [0.103, 2.145, 10.044], [5.49, 5.312, 9.453], [4.131, 8.967, 12.141], [8.267, 3.119, 9.671], [10.424, 7.867, 11.511], [7.074, 5.351, 5.122], [8.817, 5.601, 8.693], [9.52, 3.753, 11.82], [9.993, 3.36, 5.885], [0.475, 5.118, 10.062], [2.222, 1.197, 11.088], [3.708, 4.437, 5.597], [0.603, 10.129, 9.494], [3.584, 1.677, 6.205], [1.567, 4.261, 12.204], [7.146, 3.866, 5.791], [3.191, 4.323, 10.067], [2.97, 8.376, 9.896], [8.438, 9.977, 9.606], [2.944, 8.031, 11.489], [5.812, 2.971, 5.561], [3.474, 8.752, 20.36], [0.601, 7.434, 24.547], [7.605, 7.434, 24.54], [4.104, 0.815, 23.07], [5.854, 3.479, 24.17], [7.604, 0.817, 23.071], [5.854, 4.95, 22.777], [9.356, 7.478, 22.584], [9.353, 3.479, 24.177], [5.94, 7.221, 19.079], [2.406, 10.398, 20.084], [0.563, 3.502, 21.093], [2.484, 3.263, 20.678], [5.855, 7.478, 22.584], [9.354, 4.95, 22.786], [4.635, 3.352, 16.941], [9.246, 10.052, 18.036], [7.94, 8.8, 20.616], [9.223, 3.091, 20.554], [7.604, 6.065, 23.067], [7.6, 4.627, 24.597], [2.466, 4.898, 19.612], [0.604, 6.067, 23.073], [6.752, 6.425, 17.387], [4.56, 3.56, 20.674], [2.595, 2.637, 16.944], [2.482, 6.782, 20.219], [5.808, 8.544, 20.521], [7.032, 10.453, 16.647], [5.832, 10.307, 19.826], [2.35, 2.23, 22.587], [2.353, 10.203, 22.786], [9.201, 7.061, 20.442], [0.594, 10.76, 20.94], [1.572, 9.774, 18.207], [0.602, 0.817, 23.073], [5.856, 2.227, 22.587], [5.82, 5.062, 20.185], [2.35, 7.481, 22.589], [6.123, 4.342, 15.669], [4.104, 6.066, 23.068], [9.485, 4.979, 19.514], [4.106, 7.432, 24.543], [0.132, 1.475, 16.485], [9.353, 10.201, 22.781], [4.105, 4.624, 24.595], [3.838, 1.065, 20.93], [5.855, 10.199, 22.78], [5.794, 1.813, 20.239], [7.902, 1.142, 20.872], [0.616, 6.466, 20.994], [0.603, 2.184, 24.548], [5.638, 4.855, 18.158], [9.241, 10.315, 20.049], [2.354, 3.479, 24.173], [8.393, 5.076, 16.891], [7.602, 9.876, 24.598], [0.601, 9.877, 24.598], [10.348, 8.563, 19.632], [5.12, 7.22, 16.357], [8.97, 10.776, 16.089], [2.352, 8.729, 24.174], [4.104, 9.874, 24.597], [0.604, 4.627, 24.6], [7.471, 6.094, 21.015], [7.604, 2.184, 24.546], [5.224, 1.916, 15.586], [4.103, 2.182, 24.542], [2.354, 4.952, 22.784], [9.353, 2.23, 22.59], [5.854, 8.728, 24.17], [9.353, 8.728, 24.17], [6.49, 3.06, 12.912], [0.98, 2.46, 17.695], [7.26, 3.454, 14.571], [0.236, 6.966, 17.569], [7.608, 7.628, 15.923], [2.67, 1.813, 13.854], [8.432, 6.928, 18.488], [4.276, 6.253, 21.002], [5.421, 10.734, 16.042], [1.706, 2.116, 12.634], [8.425, 4.615, 14.18], [0.218, 8.837, 17.745], [2.808, 7.213, 18.238], [9.875, 1.984, 19.048], [8.426, 9.809, 14.336], [7.088, 8.596, 14.516], [2.45, 7.478, 15.359], [10.402, 9.244, 16.131], [0.247, 1.662, 13.102], [9.634, 5.586, 17.884], [4.303, 10.235, 17.051], [1.418, 8.345, 11.946], [0.379, 4.123, 17.499], [2.001, 1.877, 19.243], [8.162, 2.082, 15.309], [3.397, 4.976, 16.358], [7.158, 3.505, 20.252], [5.242, 2.21, 18.389], [7.02, 7.518, 13.203], [3.389, 6.75, 16.588]]}, "notes_on_the_results": {"note": "This is one small cell. Its step scatters from cell to cell by 0.6 to 1.2 V, depending on the layer, so only the mean of many is a prediction. A state's shares are as the DFT code divides it among the atoms, and another division would give other shares. In 26 of the 107 cells in the mean, cutting 3 bonds or fewer would part the two films. The other 81 have a mean shift of −0.27 ± 0.08 V."}, "run_times": ["melt and quench of 2 cells with the learned potential PET-MAD, 64 runs (174 atoms): 2,150 to 5,982 s each on 4 vCPUs (AMD EPYC, Intel Xeon).", "r²SCAN relaxation, 128 runs (174 atoms): 134 to 1,128 s each on 16 vCPUs (AMD EPYC, Intel Xeon).", "HSE06 single point (174 atoms): 727 s on 16 vCPUs (AMD EPYC)."]}